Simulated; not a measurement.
{"formula": "SrPd3Si2", "space_group": "C2/m", "property": "relaxed structure and formation energy", "method": {"name": "r²SCAN", "program": "dft", "known_error": "On alloys and other crystals with few anions or none in our tests, it missed measured formation enthalpies by 0.05 eV per atom and volumes by 1.5% on average. Its competing phases and elements may have used any of our builds. Put on one zero, their energies agreed within 0.13 meV per atom in nine of ten, but about one magnetic run in fifty ended in another state."}, "notes": ["A learned potential took the relaxation's first steps, and DFT finished it. No distortion of lower symmetry was looked for, except any that an order of spins or orbitals brings, so the crystal may be unstable against one.", "The hull is built from a list of measured and predicted phases of these elements, in the same method. Most of those were relaxed by a learned potential and then loosely by DFT, which in a few left the potential's cell as it was.", "In our tests the cohesive energies of 22 transition metals missed by 0.4 eV per atom on average, and a compound carries its elements' errors in proportion.", "The states at the Fermi level are averaged over about 0.1 eV.", "A label such as Pd1 counts that element's sites, in the structure's order.", "The formation energy is relative to fcc Sr (ferromagnetic in r²SCAN, unlike the real metal; the moments lower that metal by about 8 meV per Sr atom), fcc Pd (ferromagnetic in r²SCAN, unlike the real metal; the moments lower that metal by about 10 meV per Pd atom) and diamond Si."], "structure": {"cell": {"a": 14.99, "b": 4.148, "c": 7.676, "beta": 113.49}, "sites": [["Sr", "4i", 0.1609, 0, 0.0793], ["Pd", "4i", 0.0295, 0, 0.3388], ["Pd", "4i", 0.321, 0, 0.5772], ["Pd", "4i", 0.3971, 0, 0.3068], ["Si", "4i", 0.1706, 0, 0.6262], ["Si", "4i", 0.4848, 0, 0.8348]], "relaxed_in": "r²SCAN", "before_relaxation": {"source": "a calculated one from the Alexandria database", "space_group": "C2/m", "cell": {"a": 15.025, "b": 4.193, "c": 7.731, "beta": 113.53}, "sites": [["Sr", "4i", 0.1607, 0, 0.0801], ["Pd", "4i", 0.0279, 0, 0.3371], ["Pd", "4i", 0.321, 0, 0.5779], ["Pd", "4i", 0.3954, 0, 0.3036], ["Si", "4i", 0.1696, 0, 0.6262], ["Si", "4i", 0.4847, 0, 0.8351]]}}, "values": {"formation_energy_eV_per_atom": -0.742, "energy_above_hull_meV_per_atom": 40, "cohesive_energy_eV_per_atom": 4.65, "band_gap_eV": 0.0, "states_at_fermi_level_per_eV_per_atom": 0.42, "unenhanced_sommerfeld_coefficient_mJ_per_K2_per_mol_of_atoms": 0.99, "density_g_per_cm3": 7.03, "volume_Å3_per_atom": 18.24, "magnetic_order": "none", "dimensions_of_bonding": 3, "is_polar": false, "nearest_neighbours_Å": {"Pd–Si": 2.37, "Si–Si": 2.39, "Sr–Pd": 3.26}, "neighbours": {"Sr": "8 Pd at 3.26 to 3.61 Å, 7 Si at 3.26 to 3.54 Å and 2 Sr at 3.94 Å [1 more Si at 4.14 Å]", "Pd1": "3 Si (1 at 2.37 and 2 at 2.43 Å), 7 Pd at 2.81 to 3.24 Å and 2 Sr at 3.31 and 3.34 Å [1 more Si at 3.12 Å]", "Pd2": "4 Si (1 at 2.43, 1 at 2.46 and 2 at 2.63 Å), 5 Pd (1 at 2.74, 2 at 2.87 and 2 at 2.93 Å) and 3 Sr (2 at 3.28 and 1 at 3.61 Å)", "Pd3": "3 Si (1 at 2.42 and 2 at 2.45 Å), 3 Pd (1 at 2.74 and 2 at 2.81 Å) and 3 Sr (1 at 3.26 and 2 at 3.43 Å) [3 more Pd at 3.24 to 3.32 Å]", "Si1": "6 Pd at 2.37 to 2.63 Å and 3 Sr (2 at 3.35 and 1 at 3.54 Å) [1 more Pd at 3.12 Å]", "Si2": "1 Si at 2.39 Å, 4 Pd (1 at 2.42, 2 at 2.43 and 1 at 2.46 Å) and 4 Sr (2 at 3.26 and 2 at 3.29 Å)"}, "lowest_mixture_of_other_formulas": [{"formula": "Sr2Pd5Si4", "space_group": "Cmce", "share_of_atoms": 0.733, "formation_energy_eV_per_atom": -0.78, "structure_is_by_analogy": true}, {"formula": "SrPd5Si2", "space_group": "Immm", "share_of_atoms": 0.267, "formation_energy_eV_per_atom": -0.738, "structure_is_from": "Alexandria"}], "energy_above_that_mixture_meV_per_atom": 27}, "notes_on_the_results": {"notes": ["The crystal lies 40 meV per atom above another structure of this formula, one built by analogy with a form of NaPd₃Si₂, in space group Imm2. That structure has a formation energy of −0.782 eV per atom and 17.5 Å³ per atom, and is listed with 12 atoms in its primitive cell. On its own mesh of k-points, that structure's gap is zero in r²SCAN.", "No lower state came from starting with parallel spins."]}, "run_times": {"relaxation_and_ground_state": ["The learned potential PET-MAD, first guess at the structure, which DFT may not use (12 atoms): 13 s on 4 vCPUs (AMD EPYC).", "r²SCAN single point, 2 runs (12 atoms): 10 s (48 k-points, spin-polarised) and 11 s (160 k-points, light settings) on 4 vCPUs (AMD EPYC).", "r²SCAN single point, 3 runs (12 atoms): from 7 s (160 k-points, spin-polarised, light settings) to 9 s (432 k-points) on 16 vCPUs (AMD EPYC), summing to 23 s.", "r²SCAN relaxation (12 atoms, 200 k-points, 7 steps): 28 s on 16 vCPUs (Intel Xeon).", "r²SCAN single point with band energies (12 atoms, 200 k-points, bands at 282 k-points): 10 s on 16 vCPUs (AMD EPYC).", "Together these used 19 vCPU-minutes."]}}